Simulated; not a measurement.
{"formula": "CaGaTeO6", "space_group": "P-31c", "property": "orbital make-up of the electronic states", "method": {"name": "r²SCAN, with Löwdin's projections of the states", "program": "our DFT code", "known_error": "In our tests on 61 crystals, our DFT code and VASP agreed within 0.05 eV on a centre and 1 point on a share nine times in ten, but another choice of orbitals often changes a share by 10 to 60% of itself, and typically moves a centre by 0.1 eV, or by 0.3 for an early metal's d and 0.7 for a metal's p."}, "notes": ["Our DFT code projects the states on free atoms' orbitals, made orthogonal by Löwdin's method, and our own script averages over energy, so counts and shares are approximate.", "A shell's centre is the mean energy of the middle 80% of its filled states, over all its element's atoms, and its marks are the means around their 10% and 90% points. Its count includes its share of the bonds, so a formally empty shell has one too.", "What a shell has below the lowest energy that is counted, as in the 2s bands of N, O and F, is left out, so its count can be short.", "Energies are from the Fermi level, and states are counted down to −12 eV, or −17 for Ga 4s and Te 5s. A shell may have gaps between its marks, so its centre is a mean and needn't be a level. Weight in a distant band can pull a mark far out, and the centre too.", "Densities of states are of both spins, and are converged to about 5%, except beside narrow peaks and in dips. Those at the Fermi level are averaged over about 0.1 eV, so beside a steep edge they take in its tail.", "The rest of the states lies in shells that aren't named, such as most elements' outer s, or in no orbital, as between the atoms. Most metals' empty p shells aren't projected on, so their neighbours' counts and shares take in part of that weight.", "The empty d shell of Ca is projected on for the shares, and not for the counts.", "The d shell of Ca is wide enough to take in part of the neighbours' states, so its weight at the Fermi level can be too high.", "These states are calculated without spin–orbit coupling, which would split Te 5p.", "The remaining notes are on the crystal's structure and ground state.", "Without a U, r²SCAN can turn an insulating oxide or halide with moments into a metal.", "r²SCAN can give a metal moments that are too large, or that the real one lacks, and can choose the wrong order."], "values": {"filled_shells": {"Ga 4s": {"electrons_per_atom": 0.5, "centre_eV": -5.42, "lower_mark_eV": -8.1, "upper_mark_eV": -4.8}, "Ga 4p": {"electrons_per_atom": 0.7, "centre_eV": -3.43, "lower_mark_eV": -5.2, "upper_mark_eV": -1.8}, "Te 5s": {"electrons_per_atom": 0.7, "centre_eV": -8.87, "lower_mark_eV": -9.2, "upper_mark_eV": -8.4}, "Te 5p": {"electrons_per_atom": 1.2, "centre_eV": -4.85, "lower_mark_eV": -5.3, "upper_mark_eV": -3.7}, "O 2p": {"electrons_per_atom": 5.0, "centre_eV": -2.11, "lower_mark_eV": -5.1, "upper_mark_eV": -0.5}}, "states_at_the_fermi_level_per_eV_per_atom": 0.67, "mean_states_per_eV_per_atom_in_ranges_from_the_fermi_level": {"−1.5 to 0 eV": 1.06, "−0.3 to 0 eV": 0.59, "0 to 0.3 eV": 0.37, "0 to 1.5 eV": 0.074}, "shares_at_the_fermi_level_percent": {"O 2p": 97, "Ca 3d": 1, "the rest": 2}, "states_at_the_fermi_level_per_eV_per_atom_of_its_element": {"Ca 3d": 0.051, "Ga 4s": 0.0, "Ga 4p": 0.009, "Te 5s": 0.001, "Te 5p": 0.007, "O 2p": 0.97}}, "structure": {"cell": {"a": 5.159, "c": 9.937}, "sites": [["Ca", "2b", 0, 0, 0], ["Ga", "2c", "1/3", "2/3", 0.25], ["Te", "2d", "2/3", "1/3", 0.25], ["O", "12i", 0.0088, 0.3713, 0.6431]], "relaxed_in": "r²SCAN", "starting_structure": "a calculated one from the Alexandria database"}, "ground_state": {"method": "r²SCAN", "program": "our DFT code", "energy_above_hull_meV_per_atom": 129, "magnetic_order": "ferromagnetic"}, "notes_on_the_results": {"notes": ["Within 1.5 eV of the Fermi level the density of states, per eV and atom and averaged over about 0.1 eV, is highest (1.49) at −1.15 eV. It stays above half of that from −1.83 to −0.43 eV, which reaches beyond those 1.5 eV. Within 1.5 eV of the Fermi level it is lowest (0.000) at the upper end of that range."]}, "run_times": {"this_property": ["Our DFT code, r²SCAN single point with density of states, 2 runs (18 atoms, 256 k-points, 1,575-point k-mesh for the density of states, spin-polarised): 46 to 64 s each on 16 vCPUs (AMD EPYC).", "Of these, the runs added for the analysis of the shells (methods run: r²SCAN) used 17 vCPU-minutes.", "Of these, the runs added for the analysis of the Fermi level (methods run: r²SCAN) used 12 vCPU-minutes.", "A calculation may also rest on runs that weren't added for it."]}}